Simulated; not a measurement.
{"formula": "Cu2SiS3", "space_group": "Cc", "property": "Seebeck coefficient against doping and temperature", "of": {"carriers": "electrons"}, "method": {"name": "Boltzmann equation at a constant relaxation time, on HSE06's bands with spin–orbit coupling, as our own script fitted them to its levels and r²SCAN's", "program": "The DFT code and BoltzTraP2 26.3.1"}, "notes": ["BoltzTraP2 interpolated the bands from 441 k-points that symmetry leaves distinct, and misses further points near the edges by about 1 meV.", "Each mass is that of one parabolic band with as many electrons and the same conductivity or Seebeck coefficient.", "The values without an axis are for grains of all orientations side by side. In so low a symmetry the axes are the conductivity's principal ones, which are found anew at each doping and temperature.", "While one sign of carrier conducts, the coefficient depends on how the relaxation time changes with energy, and not on its length. The second set of values has scattering in proportion to the density of states, which in doped crystals missed measurements by more, nearly always falling short, and sometimes had the wrong sign.", "Doping only moves the Fermi level in the static crystal's bands, which is crude at 10²¹ per cm³. Phonon drag and polarons are left out, and whether the crystal can be so doped or so heated isn't calculated.", "The remaining notes are on the crystal's structure and ground state.", "r²SCAN puts Cu's and Ag's filled d levels too high, so such a compound's gap is typically 0.6 to 1.1 eV too narrow, and can close."], "caution": "Some of these results are doubtful; see the notes after them.", "values": {"net_doping_per_cm3": [1e+18, 1e+19, 1e+20, 1e+21], "seebeck_coefficient_microvolt_per_K": {"300 K": [-347, -174, -115, -72], "600 K": [-552, -363, -223, -121], "900 K": [-682, -486, -305, -156]}, "seebeck_coefficient_with_scattering_by_density_of_states_microvolt_per_K": {"300 K": [-276, -99, 27, 9], "600 K": [-404, -212, -48, 27], "900 K": [-507, -311, -126, 1]}, "seebeck_coefficient_by_axis_microvolt_per_K": {"best conducting": {"300 K": [-351, -180, -119, -77], "600 K": [-561, -372, -230, -127], "900 K": [-692, -496, -314, -163]}, "second": {"300 K": [-346, -173, -121, -74], "600 K": [-560, -372, -232, -120], "900 K": [-686, -490, -307, -152]}, "third": {"300 K": [-340, -164, -98, -51], "600 K": [-521, -332, -192, -102], "900 K": [-650, -454, -275, -138]}}, "conductivity_over_relaxation_time_1e18_per_ohm_m_s": {"300 K": [0.086, 0.79, 5.3, 27], "600 K": [0.05, 0.48, 3.8, 24], "900 K": [0.03, 0.3, 2.8, 20]}, "conductivity_over_relaxation_time_by_axis_1e18_per_ohm_m_s": {"best conducting": {"300 K": [0.12, 1.1, 8.1, 43], "600 K": [0.073, 0.71, 5.8, 38], "900 K": [0.046, 0.46, 4.3, 33]}, "second": {"300 K": [0.072, 0.67, 4.4, 25], "600 K": [0.043, 0.42, 3.4, 22], "900 K": [0.027, 0.27, 2.5, 18]}, "third": {"300 K": [0.066, 0.6, 3.5, 13], "600 K": [0.033, 0.32, 2.3, 11], "900 K": [0.017, 0.17, 1.5, 9.5]}}, "fermi_level_above_the_conduction_band_bottom_eV": {"300 K": [-0.04, 0.04, 0.15, 0.28], "600 K": [-0.17, -0.05, 0.09, 0.25], "900 K": [-0.36, -0.18, 0.0, 0.21]}, "conductivity_mass_in_electron_masses": {"300 K": [0.33, 0.36, 0.53, 1.1], "600 K": [0.57, 0.59, 0.74, 1.2], "900 K": [0.93, 0.94, 1.0, 1.4]}, "seebeck_mass_in_electron_masses": {"300 K": [0.32, 0.35, 0.92, 2.5], "600 K": [0.78, 0.84, 1.3, 2.3], "900 K": [1.4, 1.5, 1.6, 2.2]}, "highest_power_factor_over_relaxation_time_1e10_W_per_m_K2_s": {"300 K": 14, "600 K": 35, "900 K": 49}, "doping_at_that_power_factor_per_cm3": {"300 K": 8e+20, "600 K": 9e+20, "900 K": 1e+21}, "seebeck_coefficient_at_that_power_factor_microvolt_per_K": {"300 K": -79, "600 K": -128, "900 K": -156}, "with_a_coefficient_of_at_least_100_microvolt_per_K": {"highest_power_factor_over_relaxation_time_1e10_W_per_m_K2_s": {"300 K": 12}, "doping_at_that_power_factor_per_cm3": {"300 K": 3e+20}, "seebeck_coefficient_at_that_power_factor_microvolt_per_K": {"300 K": -100}}, "gap_of_these_bands_eV": 2.46}, "structure": {"cell": {"a": 6.308, "b": 11.103, "c": 6.288, "beta": 108.32}, "sites": [["Cu", "4a", 0, 0.0875, 0], ["Cu", "4a", 0, 0.2549, 0.4969], ["Si", "4a", 0.0215, 0.4152, 0.0197], ["S", "4a", 0.3716, 0.4158, 0.1168], ["S", "4a", 0.3821, 0.2387, 0.6171], ["S", "4a", 0.387, 0.0758, 0.1442]], "relaxed_in": "r²SCAN", "starting_structure": "a calculated one from the Materials Project"}, "ground_state": {"method": "r²SCAN", "program": "dft", "energy_above_hull_meV_per_atom": 6, "magnetic_order": "none"}, "notes_on_the_results": {"notes": ["The bands are r²SCAN's, corrected by a fit to HSE06's own levels at 40 k-points. Near the edges the fit misses a point that is left out of it by about 8 meV, on average.", "The bands have a gap of 2.46 eV, against a gap of 1.61 eV in r²SCAN with spin–orbit coupling.", "Within 0.3 eV of their bottom, the conduction bands have minima at Γ (one valley), at the zone-boundary point k = (0, 1, 0) (one valley, 0.16 eV higher), at the zone-boundary point k = (0.5, 0.5, −0.5) (2 valleys, 0.17 eV higher) and at the zone-boundary point k = (0, 1, 0) (one valley, 0.26 eV higher). Here k is in the reciprocal axes of the conventional cell. Valleys with a barrier of under 15 meV between them count as one.", "The highest power factor is sought among the dopings of 10¹⁷ to 10²¹ per cm³ that give the coefficient the carriers' own sign, and leave the Fermi level within 0.5 eV of the gap. At 900 K it is still rising at one of those limits. At 300 K its coefficient is under 100 μV/K in size, so the carriers' own conduction of heat would leave a poor thermoelectric."], "on_the_method": {"known_error": "In our only tests with gaps over 1 eV in r²SCAN, on three oxides and TiCoSb, whose gaps reach 2.2 eV, it fell short of all 14 measured coefficients, typically by a third."}}, "run_times": {"this_property": ["r²SCAN+SOC single point with band energies, 9 runs (12 atoms, 45 k-points): from 11 s (bands at 14 k-points) to 52 s (bands at 81 k-points) on 16 vCPUs (AMD EPYC), summing to 4.3 min.", "Gaussian-process model of a hybrid's correction to the bands, 3 runs: 2 to 4 s each on 4 vCPUs (AMD EPYC), summing to 9 s.", "HSE06+SOC single point with band energies, 2 runs (12 atoms, 3×3×3 k-mesh, light settings): 3.6 min (bands at 12 k-points) and 3.8 min (bands at 18 k-points) on 16 vCPUs (AMD EPYC).", "BoltzTraP2, band interpolation and Boltzmann transport (12 atoms, 22 bands, 441 irreducible k-points): 6 s on 4 vCPUs (AMD EPYC).", "BoltzTraP2, band interpolation and search for valleys (12 atoms, 22 bands, 441 irreducible k-points): 3 s on 4 vCPUs (AMD EPYC).", "Together these used 3.1 vCPU-hours."]}}